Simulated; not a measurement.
{"formula": "NaNbO3", "space_group": "Pna2_1", "property": "relaxed structure and formation energy", "method": {"name": "r²SCAN", "program": "dft", "known_error": "On oxides and halides in our tests, it missed measured formation enthalpies by 0.07 eV per atom and volumes by 1% on average. Its competing phases and elements may have used any of our builds. Put on one zero, their energies agreed within 0.13 meV per atom in nine of ten, but about one magnetic run in fifty ended in another state."}, "notes": ["A learned potential took the relaxation's first steps, and DFT finished it. No distortion of lower symmetry was looked for, except any that an order of spins or orbitals brings, so the crystal may be unstable against one.", "The hull is built from a list of measured and predicted phases of these elements, in the same method. Most of those were relaxed by a learned potential and then loosely by DFT, which in a few left the potential's cell as it was.", "In our tests the cohesive energies of 22 transition metals missed by 0.4 eV per atom on average, and a compound carries its elements' errors in proportion.", "A label such as O1 counts that element's sites, in the structure's order.", "The formation energy is relative to bcc Na, bcc Nb and O₂ molecules.", "The gap in r²SCAN is typically 20 to 30% too narrow, by our tests."], "structure": {"cell": {"a": 5.516, "b": 5.442, "c": 7.889}, "sites": [["Na", "4a", 0.0254, 0.0064, 0], ["Nb", "4a", 0.0085, 0.4973, 0.2492], ["O", "4a", 0.0149, 0.4277, 0.4806], ["O", "4a", 0.2031, 0.7915, 0.2659], ["O", "4a", 0.224, 0.7837, 0.6927]], "relaxed_in": "r²SCAN", "before_relaxation": {"source": "a calculated one from the Materials Project", "space_group": "Pna2_1", "cell": {"a": 5.556, "b": 5.464, "c": 7.918}, "sites": [["Na", "4a", 0.0295, 0.0074, 0], ["Nb", "4a", 0.0073, 0.4973, 0.2487], ["O", "4a", 0.0185, 0.4207, 0.4813], ["O", "4a", 0.1985, 0.7959, 0.2697], ["O", "4a", 0.2223, 0.7862, 0.6889]]}}, "values": {"formation_energy_eV_per_atom": -2.739, "energy_above_hull_meV_per_atom": 0, "cohesive_energy_eV_per_atom": 5.95, "band_gap_eV": 2.92, "gap_is_direct": true, "least_direct_gap_eV": 2.92, "density_g_per_cm3": 4.6, "volume_Å3_per_atom": 11.84, "magnetic_order": "none", "dimensions_of_bonding": 3, "is_polar": true, "nearest_neighbours_Å": {"Nb–O": 1.86, "Na–O": 2.35}, "neighbours": {"Na": "10 O at 2.35 to 3.09 Å [1 more O at 3.19 Å]", "Nb": "6 O at 1.86 to 2.16 Å [NbO₆ octahedron, uneven bonds, angles 84 to 95°]", "O1": "2 Nb at 1.86 and 2.16 Å (157° apart) and 4 Na (2 at 2.38 to 2.58 and 2 at 3.01 to 3.09 Å)", "O2": "2 Nb at 1.93 and 2.04 Å (157° apart) and 3 Na (1 at 2.49, 1 at 2.59 and 1 at 2.84 Å)", "O3": "2 Nb at 1.93 and 2.04 Å (152° apart) and 3 Na (1 at 2.35, 1 at 2.55 and 1 at 2.92 Å)"}, "shortest_distances_of_other_pairs_Å": {"Na–Nb": 3.24, "Na–Na": 3.83, "Nb–Nb": 3.85}, "lowest_mixture_of_other_formulas": [{"formula": "Na2Nb4O11", "space_group": "Cc", "share_of_atoms": 0.68, "formation_energy_eV_per_atom": -2.81, "structure_is_from": "the Materials Project"}, {"formula": "Na3NbO4", "space_group": "C2/m", "share_of_atoms": 0.32, "formation_energy_eV_per_atom": -2.438, "structure_is_from": "the Materials Project"}], "energy_above_that_mixture_meV_per_atom": -48}, "measured": ["Measured on NaNbO3 (Pbcm): band gap 3.48 eV.", "Measured on NaNbO3 (perovskite, Pbcm): band gap 3.3 eV.", "Measured on NaNbO3 (Pbcm): band gap 3.26 eV.", "Measured on NaNbO3 (orthorhombic, Pbcm): density 4.55 g/cm³.", "Measured on NaNbO3 (lueshite, Pbcm): density 4.575 g/cm³ (X-ray density).", "Measured on NaNbO3 (Pbcm): formation enthalpy -1315.9 kJ/mol (298 K).", "Measured on NaNbO3 (rhombic, Pbcm): formation enthalpy -1325 kJ/mol (298 K).", "Measured on NaNbO3 (orthorhombic, Pbcm): formation enthalpy -1287 kJ/mol (298 K).", "Measured on NaNbO3 (Pbcm): smallest direct gap 4.45 eV (295 K, spectroscopic ellipsometry).", "Measured on NaNbO3 (Pbcm): volume 11.92 Å³/atom (diffraction).", "Measured on NaNbO3 (Pbcm): volume 11.89 Å³/atom (diffraction)."], "notes_on_the_results": {"notes": ["Through its 10 O, Na shares faces with 2 Na and 4 Nb, edges with 4 Na and 4 Nb, and corners with 8 Na. Through its 6 O, Nb shares faces with 4 Na, edges with 4 Na, and corners with 6 Nb (Nb–O–Nb 152 to 157°).", "Another structure of this formula, a measured one (COD 9013407) in space group R3c, lies 2 meV per atom below the crystal, which counts as a tie, and has nearly the same volume.", "No moments survive from a start with parallel spins.", "The band gap is direct, at Γ. The valence bands are as high at a point near k = (0, 0, 0.33), to within 0.01 eV. Here k is in the reciprocal axes of the conventional cell."]}, "run_times": {"relaxation_and_ground_state": ["r²SCAN single point (20 atoms, 36 k-points, spin-polarised): 26 s on 4 vCPUs (Intel Xeon Platinum 8488C).", "r²SCAN single point (20 atoms, 150 k-points): 9 s on 16 vCPUs (AMD EPYC).", "r²SCAN relaxation (20 atoms, 36 k-points, 7 steps): 17 s on 4 vCPUs (Intel Xeon 6975P-C).", "r²SCAN single point with band energies (20 atoms, 36 k-points, bands at 71 k-points): 13 s on 16 vCPUs (AMD EPYC).", "r²SCAN single point with band energies (20 atoms, 36 k-points, bands at 11 k-points): 14 s on 4 vCPUs (Intel Xeon 6975P-C).", "Together these used 9.7 vCPU-minutes."]}}